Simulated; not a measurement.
{"formula": "K2Ca(CO3)2", "space_group": "R-3m", "property": "the elastic constants, and the bulk, shear and Young's moduli", "method": {"name": "small strains, starting from the crystal as relaxed in optB86b-vdW", "program": "VASP 6.6.1", "run_in": "optB86b-vdW", "as_run": ["VASP strained the relaxed crystal, in optB86b-vdW."], "by_quantity": ["bulk modulus: optB86b-vdW, Hill's mean"], "in_general": "The cell is strained slightly along each independent direction, its atoms are relaxed, and the elastic constants are read from the stresses, in the ground state's own method and magnetic order. The moduli are Hill's means for a dense polycrystal at 0 K. They say how a perfect crystal gives at first, and nothing of when it yields or breaks. Our DFT code, VASP or ABINIT gives the forces and stresses, and our own scripts fit the constants to them. Outside our DFT code they also relax the atoms, and they correct VASP's stress for its cutoff."}, "notes": ["VASP strained the relaxed crystal, in optB86b-vdW."], "caution": "Some of these results are doubtful; see the notes after them.", "values": {"bulk_modulus_in_GPa": 53, "shear_modulus_in_GPa": 23, "Young's_modulus_in_GPa": 60}, "structure": {"cell": {"a": 5.398, "c": 17.803}, "sites": [["K", "6c", 0, 0, 0.2101], ["Ca", "3a", 0, 0, 0], ["C", "6c", 0, 0, 0.4126], ["O", "18h", 0.1388, 0.8612, 0.5869]], "relaxed_in": "optB86b-vdW", "starting_structure": "a measured one from the Crystallography Open Database"}, "notes_on_the_results": {"notes": ["Elastic constants in GPa (atoms relaxed under strains of about 1%, x along a and y in the plane of a and b): C₁₁ = 128, C₁₂ = 42.0, C₁₃ = 32.4, C₃₃ = 53.8, C₄₄ = 12.2, C₁₄ = −4.1.", "A polycrystal, by Hill's mean: bulk modulus 52.8 GPa, shear modulus 22.8 GPa, Young's modulus 59.8 GPa, Poisson's ratio 0.31. The crystal is so anisotropic that the mean is only a rough guide, since Reuss's and Voigt's bounds put the shear modulus between 18.7 and 26.9 GPa."]}, "run_times": {"this_calculation": ["The learned potential PET-OMat, finite-difference Hessian to precondition DFT's relaxation, 5 runs (11 atoms): 12 to 14 s each on 4 vCPUs (AMD EPYC), summing to 68 s.", "VASP, optB86b-vdW relaxation in a fixed cell for the elastic constants, 5 runs (11 atoms, 162 k-points): from 78 s (2 steps) to 5.3 min (4 steps) on 16 vCPUs, summing to 17 min.", "Together these used 4.5 vCPU-hours."]}}